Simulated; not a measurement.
{"formula": "LuTiO3", "space_group": "Pnma", "property": "band gap", "method": {"name": "HSE06, without phonons or spin–orbit coupling", "program": "dft", "known_error": "In our tests on seven magnetic oxides of Ti or V, HSE06's gap was 0.9 to 2.2 eV wider than the measured one."}, "notes": ["The least direct gap is taken within one spin.", "HSE06's band edges were sought on its k-mesh, at points where the ground state's bands lie at or near their edges, and where its own levels pointed to a narrower gap. So a place that symmetry doesn't fix is usually taken from those bands, and is only rough.", "HSE06 can hold up moments and open a false gap in a compound that is really a metal, as many with one d electron or a mixed valence are.", "Coordinates of k are in the reciprocal axes of the conventional cell.", "The remaining notes are on the crystal's structure and ground state.", "r²SCAN+U can choose the wrong magnetic order, or give one to a crystal that really has none.", "A U can give moments to a compound with one d electron that really has none, as it does the metal SrVO₃, and VO₂, whose ions really pair."], "structure": {"cell": {"a": 5.66, "b": 7.578, "c": 5.261}, "sites": [["Lu", "4c", 0.0759, 0.25, 0.4753], ["Ti", "4a", 0, 0, 0], ["O", "4c", 0.4475, 0.25, 0.6358], ["O", "8d", 0.1865, 0.5633, 0.6878]], "relaxed_in": "r²SCAN+U (U = 1.4 eV on Ti)", "starting_structure": "a calculated one from the Open Quantum Materials Database"}, "values": {"band_gap_eV": 2.26, "gap_type": "indirect", "valence_top_at": "near k = (0.41, 0.34, 0)", "conduction_bottom_at": "Γ", "least_direct_gap_eV": 2.35, "least_direct_gap_at": "near k = (0, 0.25, 0)", "sizes_of_the_largest_moments_within_atomic_spheres_μB": {"Ti": 0.68}}, "ground_state": {"method": "r²SCAN+U", "program": "dft", "energy_above_hull_meV_per_atom": 0, "band_gap_eV": 1.27, "magnetic_order": "ferromagnetic"}, "notes_on_the_results": {"notes": ["Both edges belong to the majority spin."]}, "run_times": {"this_property": ["HSE06 single point with band energies (20 atoms, 32 k-points, bands at 2 k-points, spin-polarised): 89 s on 16 vCPUs (Intel Xeon)."]}}